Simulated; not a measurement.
{"formula": "CsNpSeS", "space_group": "P-3m1", "property": "effective masses", "method": {"name": "r²SCAN+rVV10 without spin–orbit coupling or phonons, as the bare bands' conductivity masses, averaged over each edge's carriers at 300 K", "program": "The DFT code and BoltzTraP2 26.3.1", "known_error": "We have no test on magnets or on f bands, whose masses depend strongly on the functional."}, "notes": ["A carrier's mass is the harmonic mean over directions.", "The distance to the next band is the least at one k-point, among the states within 0.1 eV of the edge.", "A density-of-states mass is that of one band with both spins which would hold as many carriers.", "Spin–orbit coupling splits a degenerate valence top, and can make the holes' density-of-states mass lighter.", "The moments are held in their order, which a real crystal may have lost at 300 K. Another order, even of nearly the same energy, can halve or double a heavy mass.", "Values are capped at 50 mₑ. A heavier mass is only rough, and the interpolation's noise can make it far too light.", "In reality an actinide's 5f bands are much changed by spin–orbit coupling and by correlation, which are left out, so the figures for any edge that is made of them are only a rough guide.", "The remaining notes are on the crystal's structure and ground state.", "A partly filled 5f shell has several states in r²SCAN, and a calculation can end in one that is up to 0.1 eV per atom above the lowest, with another gap and another ranking of the magnetic orders.", "The ground state's moments on neptunium are the spins alone, without the orbital moments that spin–orbit coupling brings. The real moments on neptunium, and their order, may be quite different, or they may vanish.", "r²SCAN puts the filled 5f levels of neptunium too high and the empty ones too low, so the real gap may be much wider than r²SCAN's.", "With spin–orbit coupling a gap in r²SCAN+rVV10 is usually too narrow, so it needn't be nearer the real one than the gap without.", "r²SCAN+rVV10 can choose the wrong magnetic order, or give one to a crystal that really has none."], "caution": "Some of these results are doubtful; see the notes after them.", "values": {"electron_mass_mₑ": 0.34, "electron_masses_by_direction_mₑ": {"in the ab plane": 0.27, "along c": 0.67}, "electron_density_of_states_mass_mₑ": 0.6, "effective_density_of_conduction_states_at_300_K_per_cm3": 1.2e+19, "conduction_bottom_at": "M", "distance_to_the_next_conduction_band_of_its_spin_eV": 0.25, "distance_to_the_conduction_bottom_of_the_other_spin_eV": 0.44, "hole_mass_mₑ": 0.79, "hole_masses_by_direction_mₑ": {"in the ab plane": 0.53, "along c": "over 50"}, "hole_density_of_states_mass_mₑ": 1.2, "effective_density_of_valence_states_at_300_K_per_cm3": 3.3e+19, "valence_top_at": "Γ", "distance_to_the_next_valence_band_of_its_spin_eV": 0.0, "distance_to_the_valence_top_of_the_other_spin_eV": 2.07}, "structure": {"cell": {"a": 4.266, "c": 16.281}, "sites": [["Cs", "2d", "1/3", "2/3", 0.2424], ["Np", "1a", 0, 0, 0], ["Np", "1b", 0, 0, 0.5], ["Se", "2d", "1/3", "2/3", 0.5989], ["S", "2d", "1/3", "2/3", 0.9109]], "relaxed_in": "r²SCAN+rVV10", "starting_structure": "a calculated one from the Open Quantum Materials Database"}, "ground_state": {"method": "r²SCAN+rVV10", "program": "dft", "energy_above_hull_meV_per_atom": 2, "magnetic_order": "ferromagnetic", "kind_of_order_is_decided_in_this_method": false}, "notes_on_the_results": {"notes": ["Spin–orbit coupling, which is left out, takes much of r²SCAN+rVV10's gap, so the real masses may be far from these, and even several times lighter.", "Holes, whose edge lies at Γ: 0.53 mₑ in the ab plane and over 1400 along c, with a harmonic mean of 0.79. Their density-of-states mass, that of one band with both spins which would hold as many carriers as all their valleys do, is 1.21 mₑ. Two bands of one spin meet at the edge, to within 5 meV. The other spin's edge lies about 2.07 eV lower.", "The gap of these bands, 0.25 eV, is well under HSE06's, 0.99, so a light band's mass is probably too light.", "The remaining notes are on the crystal's structure and ground state.", "The magnetic order is undecided, since the states that were compared may fill their orbitals differently.", "The gap depends on the magnetic order: on the k-points of the final runs in r²SCAN+rVV10, an order with opposed spins at +4.1 meV per Np has a gap about 0.7 eV wider than the given order's."]}, "run_times": {"this_property": ["r²SCAN+rVV10 single point with band energies, 7 runs (8 atoms, 288 k-points, spin-polarised): from 54 s (bands at 27 k-points) to 2.1 min (bands at 320 k-points) on 16 vCPUs (Intel Xeon), summing to 9.2 min.", "BoltzTraP2, band interpolation and Boltzmann transport (8 atoms, 7 bands, 622 irreducible k-points): 14 s on 4 vCPUs (AMD EPYC).", "Together these used 2.5 vCPU-hours."]}}